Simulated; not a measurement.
{"formula": "NdOCl", "space_group": "P4/nmm", "property": "refractive index and optical absorption", "method": {"name": "r²SCAN by independent particles, moved to HSE06's gap, without excitons, local fields, phonons or spin–orbit coupling", "program": "our DFT code"}, "notes": ["The 4f electrons of Nd are held in the core, so every transition from or to them is missing, and the real crystal can absorb light below these onsets.", "The onsets share the error of HSE06's gap. In our tests on 19 crystals other than halides to which it gave over 6 eV, HSE06 missed the measured gap, mostly an edge of absorption, by 0.65 eV on average, and was usually too narrow.", "The remaining notes are on the crystal's structure and ground state.", "Nd is calculated as trivalent, with its 4f electrons held in the core, so their moment and levels are left out. Its PAW file is pslibrary's, regenerated with an added f projector that was set by agreement with VASP.", "The gap in r²SCAN is usually too narrow, but the 4f levels that are left out, above all Pr's and Tb's, can really lie inside a wide gap, and make the real one narrower still."], "values": {"refractive_index_at_long_wavelengths": 1.99, "electronic_permittivity": 3.95, "refractive_index_at_589_nm": 2.02, "refractive_index_at_589_nm_by_polarisation": {"across c": 2.03, "along c": 1.99}, "birefringence_at_long_wavelengths": 0.038, "birefringence_at_589_nm": 0.04, "abbe_number": 43, "onset_of_direct_absorption_at_1_per_μm_eV": 6.7, "onset_above_band_gap_eV": 0.64, "onset_of_direct_absorption_at_10_per_μm_eV": 6.94, "direct_absorption_at_589_nm_per_μm": 0, "efficiency_of_an_ideal_solar_cell_0.5_μm_thick_by_direct_absorption_percent": 0.0}, "structure": {"origin_choice": 2, "cell": {"a": 4.051, "c": 6.805}, "sites": [["Nd", "2c", 0.25, 0.25, 0.1739], ["O", "2a", 0.75, 0.25, 0], ["Cl", "2c", 0.25, 0.25, 0.6284]], "relaxed_in": "r²SCAN", "starting_structure": "a measured one from the Crystallography Open Database"}, "ground_state": {"method": "r²SCAN", "program": "our DFT code", "energy_above_hull_meV_per_atom": 0, "magnetic_order_without_4f_moments": "none"}, "notes_on_the_results": {"notes": ["Every transition is moved up by 0.87 eV, which makes the least direct gap 6.06 eV, as in HSE06. That is also its band gap.", "The transition across r²SCAN's least direct gap, at Γ, is forbidden or nearly so: its Kane energy 2|p|²/m is under 0.01 eV. The first transition at that point whose mean Kane energy is 1 eV or more lies 1.42 eV higher.", "Direct absorption that is under 1 per μm, but can still matter in a thick piece, begins at the least direct gap of 6.06 eV.", "Some polarisation reaches 1 per μm at 6.67 eV, and at 6.89 eV all of them do, a spread of 0.22 eV. By axis, it is first reached at 6.67 eV across c and 6.89 eV along c.", "Up to 13 eV, the mean ε₂, smoothed, has peaks of 9.5 at 8.9 eV and 2.2 at 12.3 eV."], "on_the_method": {"known_error": "We have no test with 4f electrons held in the core, and in our tests on 54 other crystals with direct gaps over 1.2 eV, it missed the refractive index measured below the gap by 3% on average."}}, "run_times": {"this_property": ["Our DFT code, HSE06 single point with band energies (6 atoms, 75 k-points, bands at 9 k-points): 49 s on 16 vCPUs (AMD EPYC).", "Our DFT code, r²SCAN single point with independent-particle optics, 2 runs (6 atoms, 150 k-points): 5 s (1 k-point for the optics, 24 empty bands) and 33 s (33 empty bands) on 4 vCPUs (AMD EPYC).", "Together these used 16 vCPU-minutes."]}}